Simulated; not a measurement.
{"subject": "A step of wet etching: the Si–O bond of Si(OSiH₃)₂(O⁻)–OSiH₃, attacked in water by H₃PO₄, with 3 further water molecules", "context": "The cluster is a free molecule that stands for one site of SiO₂ in an alkali, with no lattice to hold it. The etchant is met in hot phosphoric acid. Clusters and etchants are crossed systematically, so this needn't be a workable etch, and one step's rate isn't a film's etch rate.", "cluster_smiles": "[O-][Si:1](O[SiH3])(O[SiH3])[O:2][SiH3]", "etchant_smiles": "[OH:3]P(O)(O)=O", "numbered_atoms": "1 is the centre, 2 leaves it, and 3 or an atom like it attacks. Protons on N, O, S and halogens are free to move, so the names are of the starting forms.", "total_charge": -1, "method": {"search": "A learned potential (OrbMol-v2), with a correction for the solvent that we fitted to DFT, searched at random for the complexes, intermediates and saddles, with protons passing directly or by way of the other molecules. It kept only paths on which the named etchant breaks the named bond, though a water may bind the centre too, and which leave the cluster's other bonds whole. So an attack by another of the molecules, on another bond or on a capping group may be faster. Most of that search ran on a quicker network that we taught to copy the potential, which then refined the lowest. All structures are closed shells, so no path by way of radicals, or of the solid's own electrons and holes, was searched.", "structures_and_vibrations": "B3LYP-D4 in PySCF, in a C-PCM continuum of water with SMD's radii (but at least 2 Å for metals), then converged the lowest candidates, followed each saddle downhill to both its ends by relaxations in short steps, and gave the vibrations, by differences of its forces. Its basis is def2-SVP on H to F, and def2-TZVP on heavier atoms without the main groups' f functions, with diffuse functions on N, chalcogens and halogens. Every structure, vibration and energy here is from DFT or beyond. ", "energies": "Final energies are single points by PySCF, in the def2-TZVPD basis with density fitting, in SMD's continuum of water at 25 °C, with SMD18's radii for Br and I and at least 2 Å for each metal. Elements past Kr have def2's scalar-relativistic core potentials, and there is no other relativity, no spin–orbit coupling and no counterpoise correction. The second continuum is C-PCM, with 1.2 times the van der Waals radii (1.32 Å for H, and at least 2.4 Å for metals) and no surface tensions. The values in a vacuum are on the same structures. There most ions with two or more negative charges don't bind their last electrons, which only the basis holds in. CCSD(T) is a composite estimate of its basis limit in a vacuum, with ωB97M-V's solvation energy added: Hartree–Fock in quadruple zeta, MP2's correlation extrapolated from triple and quadruple zeta (both by PySCF), and Psi4's DLPNO-CCSD(T) less its local MP2 in triple zeta, with its normal cut-offs, but for a tight one on pairs and looser ones on triples. The bases are jun-cc-pV(n+d)Z for H, B to F and Al to Cl, cc-pwCVnZ for the d block, and aug-cc-pwCVnZ less its highest diffuse shell for the heavier p block, with core potentials from Cu on. The d block's outer cores and the heavier p block's d shells are correlated, and other cores are frozen. On 14 small reactions of ours, the local approximation was 0.014 eV (0.6% of their mean size) from canonical CCSD(T) on average, and at most 0.04 eV (3%), and bound every complex a little too weakly.", "charges_and_bond_orders": "Charges, Wiberg's bond orders (both in intrinsic atomic orbitals) and frontier levels are ωB97M-V's in SMD. Atoms are numbered by their lines in that point's own structure, and angles are in degrees.", "free_energies": "A free energy adds to each method's energy the zero-point and thermal terms of a rigid rotor and harmonic oscillator, with Grimme's free-rotor entropy for soft modes, at 1 mol/L. Each state is the lowest arrangement that was found for it, with no symmetry number or entropy of conformers, so values are for one bond. Changes of conformer and of hydrogen bonds, the moves of protons away from an intermediate's centre or within the reactants' and products' complexes, and a metal's uptake of water are all taken to be fast.", "barriers_and_rates": "The barrier is the largest rise in free energy along the path, from the separate reactants, their complex, or any intermediate that is reached before that rise's top. B3LYP-D4, with estimated thermal terms, judges which minima off the path are so reached. But where such a minimum seemed deep enough to raise the barrier, and its way in lay within about 30 kJ/mol of that top, ωB97M-V at 25 °C settles it for all methods. Every method's barrier is along the path that is lowest by ωB97M-V, which needn't be its own lowest. Rates are Eyring's, with no tunnelling or recrossing. The continuum is that of pure water at 25 °C at every temperature, which is a rough stand-in for a hot or concentrated bath, and its own entropy is counted in the energy. Bringing molecules together costs a gas's entropy here, so a barrier from the separate reactants probably grows too fast with temperature, by roughly 15 kJ/mol in 100 K, and these rates give no reliable activation energy."}, "known_errors": "These calculations missed their check against measurements, in every method. On 31 measured rates of molecules in water, ωB97M-V's barriers are 13 kJ/mol (17%) off on average, which is over a hundredfold in rate. It orders 49 of 53 clearly different pairs of molecules' rates rightly, but its differences are about as far off as the measured ones are large. Against 19 etch rates of Si, Ge and their compounds, each taken as one site's barrier, it's 27 kJ/mol (30%) off, and orders only 16 of 21 clear pairs rightly, so it doesn't predict selectivities. Its 22 activation energies are 30 kJ/mol (51%) too low on average. No molecule tested an oxidation, fluoride's attack on Si, or any bond of Si or Ge but Si–O, and nothing tested HfO₂, ZrO₂, a low-k film or any III–V compound but AlN. For Si–O bonds, ωB97M-V's barriers are 13 kJ/mol (19%) too high on average for four methylsiloxanes with H₃O⁺ and OH⁻, but 30 (30%) too low against six etch rates of silica. In our own tests, three new searches in place of the one, with an earlier and less thorough way of following them up, moved 102 barriers by 4 kJ/mol (6%) on average, 13 of them by over 10, and by at most 26. Converging and vibrating the structures again in a triple-zeta basis on every atom moved 21 smaller cases' barriers by 1.2 kJ/mol (1.4%) on average, and by at most 4. The forces leave out the grid's response. Adding it, on a finer grid, moved 34 structures' free energies by 0.3 kJ/mol on average (0.4% of a typical barrier), and by at most 3.", "separate_reactants": {"about": "The zero of every level is the cluster alone at 1 mol/L, and the etchant together with its waters at 1 mol/L, each in the continuum.", "cluster": {"centre": "Si2", "centre's_charge": 1.85, "centre's_neighbours": [{"atoms": "Si2–O7", "group": "O(Si), which leaves", "length_ang": 1.66, "bond_order": 0.65, "charge": -1.03, "hydrogen_bonds_accepted": 0}, {"atoms": "Si2–O1", "group": "O", "length_ang": 1.563, "bond_order": 1.13, "charge": -1.21, "hydrogen_bonds_accepted": 0, "angle_from_the_leaving_atom": 115}, {"atoms": "Si2–O3", "group": "O(Si)", "length_ang": 1.662, "bond_order": 0.65, "charge": -1.03, "hydrogen_bonds_accepted": 0, "angle_from_the_leaving_atom": 105}, {"atoms": "Si2–O5", "group": "O(Si)", "length_ang": 1.666, "bond_order": 0.63, "charge": -1.03, "hydrogen_bonds_accepted": 0, "angle_from_the_leaving_atom": 103}], "highest_filled_eV": -9.798, "lowest_empty_eV": 0.889}, "etchant_with_its_waters": {"molecules": "H₃PO₄ + 3 H₂O", "highest_filled_eV": -11.023, "imaginary_modes_counted_as_real_per_cm": ["14i"]}}, "mechanism": "associative: the centre takes a new group, and the bond breaks afterwards", "lowest_path_found": [{"point": "the reactants' complex", "molecules": "Si₄H₁₀O₄ + H₂PO₄⁻ + 3 H₂O", "free_energy_at_25_C_kJ_per_mol": {"ωB97M-V": -45.4, "PBE0-D3(BJ)": -49.3, "r²SCAN-D4": -50.0, "LC-ωPBE-D3(BJ)": -48.8, "ωB97M-V in C-PCM": -60.6}, "energy_without_thermal_terms_by_ωB97M-V_kJ_per_mol": -115.5, "centre": "Si2", "centre's_charge": 1.94, "centre's_neighbours": [{"atoms": "Si2–O7", "group": "O(Si), which leaves", "length_ang": 1.627, "bond_order": 0.72, "charge": -1.02, "hydrogen_bonds_accepted": 0}, {"atoms": "Si2–O1", "group": "OH", "length_ang": 1.626, "bond_order": 0.77, "charge": -0.92, "hydrogen_bonds_accepted": 1, "angle_from_the_leaving_atom": 107}, {"atoms": "Si2–O3", "group": "O(Si)", "length_ang": 1.623, "bond_order": 0.72, "charge": -1.01, "hydrogen_bonds_accepted": 0, "angle_from_the_leaving_atom": 107}, {"atoms": "Si2–O5", "group": "O(Si)", "length_ang": 1.619, "bond_order": 0.73, "charge": -1.01, "hydrogen_bonds_accepted": 0, "angle_from_the_leaving_atom": 109}]}, {"point": "saddle 1", "what": "Between the two ends of its descents, Si2–O13 forms.", "unstable_mode_per_cm": "103i", "that_mode_mostly_changes": ["Si2–O13"], "free_energy_at_25_C_kJ_per_mol": {"ωB97M-V": -10.3, "PBE0-D3(BJ)": -10.0, "r²SCAN-D4": -13.0, "LC-ωPBE-D3(BJ)": -11.0, "ωB97M-V in C-PCM": -29.7}, "energy_without_thermal_terms_by_ωB97M-V_kJ_per_mol": -84.0, "centre": "Si2", "centre's_charge": 1.88, "centre's_neighbours": [{"atoms": "Si2–O7", "group": "O(Si), which leaves", "length_ang": 1.642, "bond_order": 0.7, "charge": -1.01, "hydrogen_bonds_accepted": 0}, {"atoms": "Si2–O1", "group": "OH", "length_ang": 1.63, "bond_order": 0.8, "charge": -0.91, "hydrogen_bonds_accepted": 0, "angle_from_the_leaving_atom": 120}, {"atoms": "Si2–O3", "group": "O(Si)", "length_ang": 1.682, "bond_order": 0.61, "charge": -1.02, "hydrogen_bonds_accepted": 0, "angle_from_the_leaving_atom": 98}, {"atoms": "Si2–O5", "group": "O(Si)", "length_ang": 1.659, "bond_order": 0.67, "charge": -1.0, "hydrogen_bonds_accepted": 1, "angle_from_the_leaving_atom": 115}, {"atoms": "Si2–O13", "group": "O(P)", "length_ang": 2.291, "bond_order": 0.22, "charge": -1.0, "hydrogen_bonds_accepted": 1, "angle_from_the_leaving_atom": 80}]}, {"point": "intermediate 1", "what": "an adduct", "molecules": "Si₄H₁₂PO₈⁻ + 3 H₂O", "free_energy_at_25_C_kJ_per_mol": {"ωB97M-V": -23.9, "PBE0-D3(BJ)": -23.0, "r²SCAN-D4": -25.0, "LC-ωPBE-D3(BJ)": -26.0, "ωB97M-V in C-PCM": -45.7}, "energy_without_thermal_terms_by_ωB97M-V_kJ_per_mol": -104.3, "centre": "Si2", "centre's_charge": 1.86, "centre's_neighbours": [{"atoms": "Si2–O7", "group": "O(Si), which leaves", "length_ang": 1.688, "bond_order": 0.64, "charge": -1.0, "hydrogen_bonds_accepted": 1}, {"atoms": "Si2–O1", "group": "OH", "length_ang": 1.681, "bond_order": 0.69, "charge": -0.87, "hydrogen_bonds_accepted": 1, "angle_from_the_leaving_atom": 121}, {"atoms": "Si2–O3", "group": "O(Si)", "length_ang": 1.666, "bond_order": 0.67, "charge": -1.01, "hydrogen_bonds_accepted": 0, "angle_from_the_leaving_atom": 118}, {"atoms": "Si2–O5", "group": "O(Si)", "length_ang": 1.741, "bond_order": 0.56, "charge": -1.03, "hydrogen_bonds_accepted": 0, "angle_from_the_leaving_atom": 92}, {"atoms": "Si2–O11", "group": "O(P)", "length_ang": 1.834, "bond_order": 0.45, "charge": -0.97, "hydrogen_bonds_accepted": 0, "angle_from_the_leaving_atom": 89}]}, {"point": "saddle 2", "what": "Between the two ends of its descents, Si2–O7 breaks and H33 moves from O16 to O7.", "unstable_mode_per_cm": "86i", "that_mode_mostly_changes": ["Si2–O7"], "free_energy_at_25_C_kJ_per_mol": {"ωB97M-V": 8.1, "PBE0-D3(BJ)": 9.7, "r²SCAN-D4": 6.9, "LC-ωPBE-D3(BJ)": 6.9, "ωB97M-V in C-PCM": -10.6}, "energy_without_thermal_terms_by_ωB97M-V_kJ_per_mol": -70.1, "centre": "Si2", "centre's_charge": 1.89, "centre's_neighbours": [{"atoms": "Si2–O7", "group": "OH(Si), which leaves", "length_ang": 2.187, "bond_order": 0.23, "charge": -0.86, "hydrogen_bonds_accepted": 0}, {"atoms": "Si2–O1", "group": "OH", "length_ang": 1.647, "bond_order": 0.74, "charge": -0.88, "hydrogen_bonds_accepted": 0, "angle_from_the_leaving_atom": 79}, {"atoms": "Si2–O3", "group": "O(Si)", "length_ang": 1.633, "bond_order": 0.71, "charge": -1.01, "hydrogen_bonds_accepted": 0, "angle_from_the_leaving_atom": 83}, {"atoms": "Si2–O5", "group": "O(Si)", "length_ang": 1.694, "bond_order": 0.63, "charge": -1.02, "hydrogen_bonds_accepted": 1, "angle_from_the_leaving_atom": 179}, {"atoms": "Si2–O13", "group": "O(P)", "length_ang": 1.655, "bond_order": 0.67, "charge": -0.98, "hydrogen_bonds_accepted": 0, "angle_from_the_leaving_atom": 81}], "other_changing_bonds": [{"atoms": "O7–H33", "length_ang": 1.029, "bond_order": 0.64}, {"atoms": "O16–H33", "length_ang": 1.527, "bond_order": 0.19}]}, {"point": "the products' complex", "molecules": "Si₃H₈PO₇⁻ + SiH₄O + 3 H₂O", "free_energy_at_25_C_kJ_per_mol": {"ωB97M-V": -41.9, "PBE0-D3(BJ)": -47.0, "r²SCAN-D4": -45.7, "LC-ωPBE-D3(BJ)": -46.7, "ωB97M-V in C-PCM": -54.6}, "energy_without_thermal_terms_by_ωB97M-V_kJ_per_mol": -114.6, "centre": "Si2", "centre's_charge": 1.93, "centre's_neighbours": [{"atoms": "Si2–O7", "group": "OH(Si), which leaves", "length_ang": 4.56, "bond_order": 0, "charge": -0.94, "hydrogen_bonds_accepted": 0}, {"atoms": "Si2–O1", "group": "OH", "length_ang": 1.616, "bond_order": 0.81, "charge": -0.93, "hydrogen_bonds_accepted": 0}, {"atoms": "Si2–O3", "group": "O(Si)", "length_ang": 1.617, "bond_order": 0.73, "charge": -1.01, "hydrogen_bonds_accepted": 0}, {"atoms": "Si2–O5", "group": "O(Si)", "length_ang": 1.625, "bond_order": 0.72, "charge": -1.01, "hydrogen_bonds_accepted": 1}, {"atoms": "Si2–O11", "group": "O(P)", "length_ang": 1.64, "bond_order": 0.68, "charge": -0.98, "hydrogen_bonds_accepted": 0}]}], "barrier": {"at_25_C_kJ_per_mol": {"ωB97M-V": 53.5, "ωB97M-V in C-PCM": 50.0}, "range_over_the_methods_kJ_per_mol": 9.0, "that_range_as_percent_of_ωB97M-V's_barrier": 17, "by_ωB97M-V_it_runs": "from the reactants' complex to saddle 2", "its_parts_by_ωB97M-V_kJ_per_mol": {"energy_in_a_vacuum": 34.2, "the_continuum": 11.2, "zero_point_energy": 0.6, "thermal_enthalpy": -3.9, "minus_T_times_entropy": 11.5}, "the_same_rise_by_the_structures'_B3LYP-D4_kJ_per_mol": 61.3}, "rates": [{"celsius": 25, "barrier_by_ωB97M-V_kJ_per_mol": 53.5, "log10_of_the_rate_per_second_with_1_mol_per_L_of_etchant": {"ωB97M-V": 3.4, "PBE0-D3(BJ)": 2.5, "r²SCAN-D4": 2.8, "LC-ωPBE-D3(BJ)": 3.0, "ωB97M-V in C-PCM": 4.0}, "log10_of_the_dilute_rate_constant_from_the_separate_reactants_by_ωB97M-V_L_per_mol_s": "so high that the reactants' meeting would limit it"}, {"celsius": 80, "barrier_by_ωB97M-V_kJ_per_mol": 55.0, "log10_of_the_rate_per_second_with_1_mol_per_L_of_etchant": {"ωB97M-V": 4.7, "PBE0-D3(BJ)": 3.9, "r²SCAN-D4": 4.2, "LC-ωPBE-D3(BJ)": 4.4, "ωB97M-V in C-PCM": 5.3}}, {"celsius": 160, "barrier_by_ωB97M-V_kJ_per_mol": 57.0, "log10_of_the_rate_per_second_with_1_mol_per_L_of_etchant": {"ωB97M-V": 6.1, "PBE0-D3(BJ)": 5.4, "r²SCAN-D4": 5.7, "LC-ωPBE-D3(BJ)": 5.8, "ωB97M-V in C-PCM": 6.5}}], "net_reaction": {"about": "That bond's reaction with the neutral reagent, between separate molecules in the continuum with no explicit water, each at 1 mol/L but for water, which is pure. The form of O=P(O)(O)O[Si]([O-])(O[SiH3])O[SiH3] that is used has O(P) and OH(Si) in place of the named form's O(Si) and OH(P), since none was found that is clearly lower by ωB97M-V. Against eight measured equilibria, ωB97M-V's net reactions are 28 kJ/mol (109%) too favourable for the four in which HF replaces a borate's OH, and 6 (47%) off on average for the rest.", "smiles": "O=P(O)(O)O + [O-][Si](O[SiH3])(O[SiH3])O[SiH3] >> O=P(O)(O)O[Si]([O-])(O[SiH3])O[SiH3] + O[SiH3]", "free_energy_at_25_C_kJ_per_mol": {"ωB97M-V": -66.1, "PBE0-D3(BJ)": -65.7, "r²SCAN-D4": -63.3, "LC-ωPBE-D3(BJ)": -69.7, "CCSD(T)": -66.9, "ωB97M-V in C-PCM": -70.1}, "energy_without_thermal_terms_by_ωB97M-V_kJ_per_mol": -74.2}, "other_saddles_or_held_points": {"about": "These are the structures' own B3LYP-D4 energies, with no thermal terms, above the reactants' complex. None is on the paths above.", "list": [{"between": ["intermediate 1", "an adduct"], "is_a_saddle": true, "energy_kJ_per_mol": 51.0, "changing_bonds_ang": ["O–H 1.15", "O–H 1.27"]}, {"between": ["intermediate 1", "an adduct"], "is_a_saddle": true, "energy_kJ_per_mol": 60.8, "changing_bonds_ang": ["O–H 1.19", "O–H 1.64", "O–H 1.23"]}, {"between": ["the products' complex", "an adduct"], "is_a_saddle": true, "energy_kJ_per_mol": 63.3, "changing_bonds_ang": ["Si–O 2.19"]}, {"between": ["the products' complex", "an adduct"], "is_a_saddle": true, "energy_kJ_per_mol": 80.4, "changing_bonds_ang": ["O–H 1.52", "Si–O 1.84", "O–H 1.44", "O–H 1.04", "O–H 1.06"]}]}, "starts_in_the_search": 10390, "series": ["Si(OSiH₃)₂R–OSiH₃, in which what changes is the group R on the centre", "Si(OSiH₃)₂(O⁻)–OSiH₃ with each etchant"], "structures_ang": {"the separate cluster": ["O -0.951 -1.653 2.028", "Si -0.443 -0.496 1.109", "O -1.613 0.626 0.743", "Si -1.959 1.651 -0.491", "O 0.141 -0.970 -0.378", "Si 0.017 -2.242 -1.405", "O 0.812 0.387 1.742", "Si 2.235 1.017 1.222", "H -2.246 0.897 -1.738", "H -3.155 2.440 -0.113", "H -0.825 2.576 -0.747", "H 0.744 -1.900 -2.650", "H 0.616 -3.464 -0.810", "H -1.405 -2.522 -1.732", "H 2.035 1.867 0.020", "H 3.200 -0.060 0.885", "H 2.796 1.846 2.315"], "the reactants' complex": ["O 0.818 -0.910 -2.056", "Si -0.790 -0.865 -1.820", "O -1.294 0.615 -1.382", "Si -1.472 1.866 -0.334", "O -1.249 -1.979 -0.740", "Si -1.581 -2.477 0.793", "O -1.499 -1.195 -3.246", "Si -2.680 -0.696 -4.283", "O 2.230 -1.607 -0.017", "P 2.105 -0.611 1.111", "O 2.846 0.756 0.722", "O 0.555 -0.237 1.187", "O 2.638 -1.019 2.454", "O 2.241 0.610 4.547", "O -0.057 1.297 3.260", "O 2.251 1.472 -1.791", "H -0.168 2.516 -0.071", "H -2.074 1.401 0.935", "H -2.381 2.847 -0.975", "H -0.378 -3.059 1.426", "H -2.121 -1.368 1.610", "H -2.617 -3.534 0.681", "H -2.348 0.645 -4.824", "H -2.753 -1.678 -5.388", "H -3.984 -0.632 -3.579", "H 1.387 -1.240 -1.281", "H 2.630 1.075 -0.203", "H 0.307 0.357 1.957", "H 2.930 1.291 4.543", "H 2.465 0.007 3.786", "H -0.061 2.234 3.015", "H 0.761 1.172 3.809", "H 1.685 0.705 -2.034", "H 1.660 2.240 -1.812"], "saddle 1": ["O -0.432 1.897 -1.148", "Si -0.456 0.273 -1.016", "O -0.853 -0.109 -2.606", "Si -1.073 0.633 -4.047", "O 0.987 -0.541 -0.935", "Si 1.520 -1.791 -1.891", "O -1.707 -0.482 -0.267", "Si -2.978 -1.376 -0.818", "O 1.962 1.843 2.371", "P 0.428 1.927 1.933", "O -0.328 1.999 3.322", "O 0.131 3.182 1.160", "O 0.080 0.657 1.177", "O 3.186 0.564 0.410", "O -0.161 -0.239 4.691", "O 0.116 -1.705 2.413", "H -2.204 1.594 -3.989", "H 0.149 1.364 -4.468", "H -1.380 -0.411 -5.055", "H 1.865 -1.316 -3.251", "H 2.736 -2.322 -1.234", "H 0.492 -2.853 -1.974", "H -3.774 -1.764 0.370", "H -2.507 -2.600 -1.511", "H -3.830 -0.587 -1.740", "H 2.518 1.401 1.660", "H -0.247 1.164 3.886", "H -0.249 2.456 -0.350", "H 2.388 0.213 -0.045", "H 3.605 1.153 -0.236", "H -0.053 -0.881 3.942", "H 0.660 -0.303 5.203", "H 0.095 -0.858 1.890", "H -0.686 -2.182 2.153"], "intermediate 1": ["O -1.668 0.257 -0.148", "Si -0.151 0.787 -0.641", "O 0.629 0.052 -1.916", "Si 1.665 -1.217 -2.066", "O -0.836 2.021 -1.660", "Si -0.755 2.313 -3.264", "O 0.700 1.935 0.258", "Si 0.659 3.587 0.126", "O 0.011 -0.036 2.899", "P 1.087 -0.579 1.882", "O 0.522 -0.521 0.455", "O 2.238 0.515 1.973", "O 1.608 -1.927 2.243", "O -2.190 -2.329 0.695", "O 0.145 -3.846 0.895", "O -2.080 -1.520 3.253", "H 2.887 -1.040 -1.246", "H 1.021 -2.508 -1.720", "H 2.060 -1.263 -3.496", "H -1.355 1.214 -4.066", "H -1.525 3.554 -3.536", "H 0.637 2.527 -3.739", "H 1.576 4.080 1.184", "H -0.694 4.131 0.380", "H 1.162 4.060 -1.185", "H -0.797 -0.637 3.058", "H -2.388 0.730 -0.589", "H 1.963 1.283 1.415", "H -1.356 -2.855 0.675", "H -1.958 -1.444 0.329", "H 0.722 -3.205 1.374", "H 0.557 -3.940 0.023", "H -2.199 -1.895 2.335", "H -1.895 -2.282 3.822"], "saddle 2": ["O -0.107 2.387 1.064", "Si -0.516 0.831 0.711", "O -0.016 -0.366 1.703", "Si 1.331 -0.898 2.492", "O -2.148 0.846 1.165", "Si -2.910 0.203 2.480", "O 1.583 0.850 0.097", "Si 2.596 2.172 0.060", "O -2.060 -1.657 -1.089", "P -1.875 -0.292 -1.690", "O -3.175 0.619 -1.416", "O -1.573 -0.194 -3.153", "O -0.713 0.468 -0.891", "O 1.030 -0.356 -3.866", "O 0.228 -2.995 -0.574", "O 2.050 -1.139 -1.439", "H 2.217 -1.670 1.595", "H 2.078 0.240 3.078", "H 0.854 -1.782 3.581", "H -2.249 0.633 3.737", "H -2.928 -1.278 2.420", "H -4.304 0.706 2.461", "H 2.817 2.668 1.435", "H 3.884 1.707 -0.512", "H 2.054 3.252 -0.796", "H -0.831 2.924 1.417", "H -3.229 0.839 -0.462", "H -0.636 -2.542 -0.764", "H 0.068 -0.264 -3.638", "H 1.323 0.541 -4.088", "H 0.217 -3.797 -1.116", "H 1.425 -1.847 -1.141", "H 1.791 0.059 -0.528", "H 1.722 -0.869 -2.333"], "the products' complex": ["O -2.481 0.122 1.384", "Si -1.178 0.682 0.608", "O -1.487 2.024 -0.239", "Si -1.650 2.738 -1.716", "O -0.032 1.011 1.712", "Si 0.851 2.286 2.300", "O 2.158 -0.324 -2.332", "Si 2.352 0.977 -1.340", "O -1.904 -2.334 -1.471", "P -0.639 -2.006 -0.742", "O -0.582 -0.429 -0.441", "O -0.720 -2.681 0.695", "O 0.666 -2.338 -1.424", "O 1.208 -1.755 2.233", "O 2.842 -2.636 0.239", "O -4.073 -1.303 -0.218", "H -0.755 3.915 -1.776", "H -3.057 3.173 -1.873", "H -1.300 1.776 -2.787", "H -0.008 3.117 3.176", "H 1.364 3.106 1.179", "H 1.972 1.714 3.075", "H 3.565 1.690 -1.809", "H 1.205 1.914 -1.409", "H 2.536 0.567 0.075", "H 1.045 -0.799 2.156", "H 2.102 -2.559 -0.412", "H 0.009 -2.396 1.332", "H -3.149 -0.397 0.851", "H 1.936 -1.955 1.593", "H 1.563 -1.063 -2.028", "H 3.543 -2.064 -0.109", "H -4.552 -2.010 0.241", "H -3.350 -1.762 -0.724"]}, "run_times": ["search by a learned potential (OrbMol-v2) plus a model of solvation (34 atoms): 909 s on 32 vCPUs (AMD EPYC).", "convergence of saddles, with the descents to their ends, by B3LYP-D4 in C-PCM water, in PySCF, 6 runs (34 atoms): 908 to 1,625 s each on 16 vCPUs (AMD EPYC, Intel Xeon).", "relaxation of the lowest candidates by B3LYP-D4 in C-PCM water, in PySCF, 3 runs (34 atoms): 755 to 1,036 s each on 16 vCPUs (AMD EPYC).", "vibrations by B3LYP-D4 in C-PCM water, in PySCF, 10 runs (34 atoms): 706 to 1,210 s each on 32 vCPUs (AMD EPYC, Intel Xeon).", "def2-TZVPD single points in PySCF, in four functionals in SMD water, and in ωB97M-V also in C-PCM and a vacuum, 9 runs (34 atoms): 1,220 to 1,649 s each on 8 vCPUs (AMD EPYC, Intel Xeon).", "search by a learned potential (OrbMol-v2) plus a model of solvation, 3 runs (17 to 19 atoms): 149 to 428 s each on 16 vCPUs (AMD EPYC, Intel Xeon).", "relaxation of the lowest candidates by B3LYP-D4 in C-PCM water, in PySCF, 2 runs (17 to 19 atoms): 194 to 422 s each on 8 vCPUs (AMD EPYC, Intel Xeon).", "vibrations by B3LYP-D4 in C-PCM water, in PySCF, 3 runs (17 to 19 atoms): 212 to 405 s each on 16 vCPUs (AMD EPYC).", "relaxation of the lowest candidates by B3LYP-D4 in C-PCM water, in PySCF, 3 runs (6 to 17 atoms): 17 to 276 s each on 4 vCPUs (AMD EPYC).", "search by a learned potential (OrbMol-v2) plus a model of solvation, 2 runs (6 to 8 atoms): 18 to 161 s each on 4 vCPUs (AMD EPYC).", "vibrations by B3LYP-D4 in C-PCM water, in PySCF, 2 runs (6 to 8 atoms): 21 to 79 s each on 4 vCPUs (AMD EPYC).", "def2-TZVPD single points in PySCF, in four functionals in SMD water, and in ωB97M-V also in C-PCM and a vacuum, 5 runs (6 to 19 atoms): 39 to 608 s each on 4 vCPUs (AMD EPYC)."]}